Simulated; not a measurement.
{"formula": "Sr12Pd5In", "space_group": "Immm", "property": "Bader charges", "method": {"name": "r²SCAN, with Bader's analysis of the density", "program": "our DFT code", "known_error": "In our tests on over 100 crystals, our DFT code's and VASP's mean charges of an element differed by 0.01 e in the median, and by about 0.3 e at most, in perchlorates, where our DFT code's match a calculation with all the electrons."}, "notes": ["Sites are numbered by element in the order of the structure's list, and are given only where an element's atoms differ by 0.05 e or more.", "A Bader charge is not an oxidation state: in a salt it's usually smaller, and in an alloy it also counts how the atoms share the space.", "Our own script averages the atoms' charges, and gives any maximum of the density on a bond between two like atoms of a non-metal or metalloid to those atoms.", "The remaining notes are on the crystal's structure and ground state.", "r²SCAN can give a metal moments that are too large, or that the real one lacks, and can choose the wrong order."], "caution": "Some of these results are doubtful; see the notes after them.", "structure": {"cell": {"a": 10.151, "b": 10.814, "c": 11.466}, "sites": [["Sr", "8l", 0, 0.1832, 0.231], ["Sr", "8m", 0.3198, 0, 0.3398], ["Sr", "8n", 0.2871, 0.1729, 0], ["Pd", "2a", 0, 0, 0], ["Pd", "4g", 0, 0.3193, 0], ["Pd", "4j", 0.5, 0, 0.1222], ["In", "2c", 0.5, 0.5, 0]], "relaxed_in": "r²SCAN", "starting_structure": "a calculated one from the Alexandria database"}, "values": {"mean_charges_e": null}, "ground_state": {"method": "r²SCAN", "program": "our DFT code", "energy_above_hull_meV_per_atom": 57, "magnetic_order": "ferromagnetic"}, "notes_on_the_results": {"notes": ["A run for this analysis departs from the ground state's: a moment differs by 1.22 μB. So one of the two isn't converged, or they are in different states. For that reason its figures, which follow, don't count as the crystal's values.", "Bader charges, in e, as each element's mean: Sr +1.09, Pd −1.88 and In −2.59.", "The density has maxima away from the nuclei, whose 1.04 electrons per formula unit belong to no atom.", "Where an element's atoms differ, their charges by site are: Sr1 +0.96, Sr2 +1.13, Sr3 +1.17, Pd1 −1.91, Pd2 −1.85 and Pd3 −1.89.", "The atoms' regions have mean volumes, in Å³, of: Sr 26.7, Pd 43.1 and In 72.0. They leave out 3% of the cell, where the density is under 0.001 electrons per bohr³ or belongs to no atom."]}, "run_times": {"this_property": ["Our DFT code, r²SCAN single point with Bader charges, 2 runs (18 atoms, 192 k-points, spin-polarised): 3.5 to 5.1 min each on 16 vCPUs (Intel Xeon)."]}}